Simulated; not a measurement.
{"formula": "TiP4O12", "space_group": "Pbcn", "property": "relaxed structure and formation energy", "method": {"name": "r²SCAN", "program": "dft", "known_error": "On oxides and halides in our tests, it missed measured formation enthalpies by 0.07 eV per atom and volumes by 1% on average. Its competing phases and elements may have used any of our builds. Put on one zero, their energies agreed within 0.13 meV per atom in nine of ten, but about one magnetic run in fifty ended in another state."}, "notes": ["The hull is built from a list of measured and predicted phases of these elements, in the same method. Most of those were relaxed by a learned potential and then loosely by DFT, which in a few left the potential's cell as it was.", "In our tests the cohesive energies of 22 transition metals missed by 0.4 eV per atom on average, and a compound carries its elements' errors in proportion.", "A label such as P1 counts that element's sites, in the structure's order.", "The formation energy is relative to ω-Ti (lower in r²SCAN than its usual form), black P (measured enthalpies usually start from red P or else from white P, which lies higher) and O₂ molecules.", "The relaxed crystal is itself among the listed phases, one from the Materials Project.", "In a wide-gap oxide of Ti, V, Nb, Ta, Mo or W, the gap in r²SCAN is typically 0 to 15% below the measured edge of absorption, by our tests."], "values": {"formation_energy_eV_per_atom": -2.438, "energy_above_hull_meV_per_atom": 18, "cohesive_energy_eV_per_atom": 5.51, "band_gap_eV": 3.32, "gap_is_direct": false, "least_direct_gap_eV": 3.33, "density_g_per_cm3": 2.56, "volume_Å3_per_atom": 13.89, "magnetic_order": "none", "dimensions_of_bonding": 3, "is_polar": false, "nearest_neighbours_Å": {"P–O": 1.45, "Ti–O": 1.87}, "neighbours": {"Ti": "6 O (2 at 1.87, 2 at 1.96 and 2 at 2.01 Å) [TiO₆ octahedron, angles 84 to 102°]", "P1 and P2": "4 O at 1.45 to 1.62 Å", "O1, O2 and O3": "1 P at 1.50 to 1.53 Å and 1 Ti at 1.87 to 2.01 Å (P–O–Ti 137 to 145°)", "O4": "1 P at 1.45 Å", "O5 and O6": "2 P at 1.57 to 1.62 Å (127 to 134° apart)"}, "lowest_mixture_of_other_formulas": [{"formula": "TiP2O7", "space_group": "P2_1/c", "share_of_atoms": 0.588, "formation_energy_eV_per_atom": -2.691, "structure_is_by_analogy": true}, {"formula": "P2O5", "space_group": "Pnma", "share_of_atoms": 0.412, "formation_energy_eV_per_atom": -2.118, "structure_is_from": "the Materials Project"}], "energy_above_that_mixture_meV_per_atom": 18}, "structure": {"cell": {"a": 13.041, "b": 7.977, "c": 9.082}, "sites": [["Ti", "4c", 0, 0.1642, 0.25], ["P", "8d", 0.1507, 0.3275, 0.0039], ["P", "8d", 0.1454, 0.0407, 0.5183], ["O", "8d", 0.0669, 0.0231, 0.6379], ["O", "8d", 0.0736, 0.3123, 0.1299], ["O", "8d", 0.1141, 0.1474, 0.3894], ["O", "8d", 0.1291, 0.4309, 0.8765], ["O", "8d", 0.1778, 0.137, 0.9582], ["O", "8d", 0.2448, 0.119, 0.5883]], "relaxed_in": "r²SCAN", "before_relaxation": {"source": "a calculated one from the Materials Project", "space_group": "Pbcn", "cell": {"a": 12.996, "b": 8.332, "c": 9.303}, "sites": [["Ti", "4c", 0, 0.1519, 0.25], ["P", "8d", 0.1473, 0.3188, 0.0061], ["P", "8d", 0.1483, 0.0371, 0.5177], ["O", "8d", 0.0694, 0.0241, 0.6367], ["O", "8d", 0.0733, 0.2992, 0.1346], ["O", "8d", 0.1156, 0.1345, 0.3879], ["O", "8d", 0.1176, 0.4118, 0.8797], ["O", "8d", 0.1828, 0.1363, 0.9649], ["O", "8d", 0.2482, 0.1167, 0.5847]]}}, "notes_on_the_results": {"notes": ["DFT reaches this structure both by itself and after a learned potential has taken the relaxation's first steps. No distortion of lower symmetry was looked for, except any that an order of spins or orbitals brings, so the crystal may be unstable against one.", "Through its 6 O, Ti shares corners with 6 P. Through its 4 O, P1 shares corners with 1 Ti and 2 P (P–O–P 127 to 134°). Through its 4 O, P2 shares corners with 2 Ti and 2 P (P–O–P 127 to 134°).", "Another structure of this formula, one from the Materials Project in space group C2/c, lies 5 meV per atom above the crystal, which counts as a tie, and its volume is about 9% smaller.", "No moments survive from a start with parallel spins.", "The band gap is indirect, from the zone-boundary point k = (0.5, 0.5, 0) to Γ. The least direct gap lies at Γ. Here k is in the reciprocal axes of the conventional cell."]}, "run_times": {"relaxation_and_ground_state": ["The learned potential PET-MAD, first guess at the structure, which DFT may not use (68 atoms): 23 s on 4 vCPUs (AMD EPYC).", "r²SCAN single point, 3 runs (68 atoms): from 17 s (12 k-points, spin-polarised) to 22 s (54 k-points) on 16 vCPUs (AMD EPYC), summing to 57 s.", "r²SCAN relaxation, 2 runs (68 atoms): 23 s (12 k-points, 8 steps) and 29 s (8 k-points, 9 steps) on 16 vCPUs (AMD EPYC).", "r²SCAN single point with band energies, 2 runs (68 atoms, 12 k-points): 23 s (bands at 22 k-points) and 49 s (bands at 48 k-points) on 16 vCPUs (AMD EPYC).", "Together these used 50 vCPU-minutes."]}}